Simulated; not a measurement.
{"property": "core-level binding energies and their shifts (XPS)", "surface": "hydroxylated α-Al₂O₃(0001), with 15.3 bridging OH per nm²", "species": "What this step leaves on the surface.", "step": "Neutral ligand's displacement, on hydroxylated α-Al₂O₃(0001), with 15.3 bridging OH per nm²: a surface O displaces CO from Fe(CO)₅", "equation": "Fe(CO)₅ → Fe(CO)₄* + CO", "notation": "A star marks what is bound to the surface. CO is carbonyl.", "molecules": ["Fe(CO)₅, pentacarbonyliron", "CO, carbon monoxide"], "structure_from": "r²SCAN+rVV10 in our DFT code relaxed it, after a search with a learned potential. In that functional the step's energy is +0.68 eV, where a negative one is downhill. That doesn't show that the step occurs, and the product may have lower forms.", "series": ["Core levels after a step on several surfaces: a surface X displaces CO from Fe(CO)₅, changing the surface"], "slab": "The slab was cut from the bulk crystal, with 4 Al–O₃–Al layers, of which the lowest is held. Each outer Al was replaced by three H. Its back is bare and relaxed. Here its cell has 49 Al, 88 O, 21 H, Fe and 4 C in all, on 1.37 nm², which makes 0.73 of the added species per nm².", "definition": "A binding energy is the energy that takes one electron out of that atom's core shell, with the other electrons relaxed and the nuclei held, as in the main line of an X-ray photoelectron spectrum (XPS). It counts from the clean face's vacuum level, with the substrate's own lines held where they are on the clean face, as spectra are aligned in practice. A measured spectrum counts from the sample's Fermi level, and so lies several eV lower, so it's the distances between the lines here, the substrate's included, that compare with one. A shift is this line less the other, so that a positive one is a higher binding energy. Its initial-state part is the change in the depth of the shell's Kohn–Sham level without a hole, and its final-state part is the rest, which is negative where the hole is better screened. Satellites, multiplets and vibrations are left out.", "method": "Plane-wave PAW DFT in VASP 6.6.1, in r²SCAN, HSE06 and PBEsol, all on that one structure, with a cutoff of 450 eV, real-space projectors, Gaussian smearing of 0.05 eV, the Γ point, and the Coulomb kernel cut off across the vacuum. The PAW files are Al_GW, O, H, Fe_sv_GW and C. Each energy is the difference of two self-consistent total energies, with and without the hole (ΔSCF). The hole is spherical and has no spin, and the rest of the core is frozen. The runs have no spin. The electron leaves the slab. Our own classical correction turns the thin slab, with a hole in every cell, into a thick solid with one hole. It treats the hole as a charge in a layered dielectric (after Komsa and Pasquarello, Phys. Rev. Lett. 110, 095505, 2013), whose permittivity is the slab's own answer to a field in r²SCAN. With a hole the bands' fillings are held, with few or no empty bands, so VASP's warnings of too few bands and of their order are expected. The energy is minimised until a step gains under 3 meV, or for at most 16 steps (twice, if those still gain over 30), in PBEsol from the ground state's orbitals, and then in each other functional from the last one's. That aims at the state which grows out of the ground state, though where the hole pulls an empty level down, electrons can drift into it. Charges are Bader's, from critic2, and count the hole's own. They're only a rough guide to a shift, since a hole makes its atom's basin swell, and the border between two atoms of one element moves easily. So a species' gain of Bader electrons overstates what the hole draws from the slab, most of all where its atom is bonded to the surface. A bond here is a distance within about 0.4 Å of the sum of two covalent radii.", "scale": "The calculation gives only differences, so each functional is made to match one measured line of each element, which no shift depends on: Fe 2p3/2 at 706.8 eV from the Fermi level in LaFePO (as given by Kamihara et al., 2008), with HSE06 made to match r²SCAN on Fe(CO)5 gas instead; O 1s at 539.9 eV in H2O gas (as given by Ozaki et al., 2016); C 1s at 290.84 eV in CH4 gas (as given by Wang and Chong, 2025); Al 2p3/2 at 72.7 eV from the Fermi level in aluminium (as given by Preobrajenski et al., 2021), with HSE06 made to match r²SCAN on AlCl3 gas instead. ", "known_errors": "Our lab check was on OH, water and small molecules on oxides, half of them on TiO₂. r²SCAN missed 14 measured shifts between two lines of one element in one sample by 0.30 eV on average, or 11% of their mean size (HSE06 by 0.31 eV and PBEsol by 0.29 eV), and by 1.1 at most, and had the right sign in 14 of the 14 of 0.2 eV or more. It missed 4 distances between lines of unlike elements by 0.34 eV on average, or 0.16% (HSE06 by 0.26 eV and PBEsol by 0.53 eV), and by 0.5 at most. That met our own marks. It had no case like this one, with such a species on this sort of substrate, so these values' errors may be larger. A transition metal's own line in a compound is less sure: r²SCAN missed 6 measured shifts of Ti, Cr, Fe and Co between gases by 0.45 eV on average, or 18% (HSE06 by 0.30 eV). The scale of Fe and Al is set in a metallic crystal, and carries over to other materials less well. On such scales r²SCAN's binding energies of gases were off from measurements by -0.1 to +0.1 eV for Sn, -1.2 to -0.3 eV for Ti, -1.1 to -0.3 eV for Cr, +0.3 to +0.4 eV for Fe and +0.2 to +0.9 eV for Co (at most 0.3%), and no other element was tested. A distance between such a line and another element's has that error too, and shifts between like compounds should be surer. On the molecules by which we chose the PAW files, r²SCAN's shifts differed on average from those of all-electron PySCF, whose whole core relaxes, by 0.02 eV for Fe (1%; 2 molecules; 0.02 eV in the final-state part alone), 0.03 eV for O (2%; 8 molecules; 0.05 eV in the final-state part alone), 0.05 eV for C (1%; 10 molecules; 0.03 eV in the final-state part alone) and 0.15 eV for Al (6%; 6 molecules; 0.09 eV in the final-state part alone). In tests on a few insulators and semiconductors, a line moved by 0.03 eV on average and 0.16 at most with the holes twice as far apart, at the same coverage (21 holes, in PBEsol); by 0.03 eV on average and 0.10 at most with a thicker slab (9 holes, in PBEsol); by 0.01 eV on average and 0.08 at most with a finer k-mesh (15 holes, in PBEsol); by 0.03 eV on average and 0.13 at most with a cutoff of 600 eV and exact projectors (9 holes, in r²SCAN). Between our thin slabs of one compound, the distance of the substrate's own lines from each other varies by up to about 0.4 eV (0.7 in SrTiO₃). No shift of a surface species from a free molecule was checked against measurements, and such a one also has the error of the face's vacuum level. The lines are for this coverage, and include the field of the species in the other cells. In three PBEsol tests outside metals, a quarter of the coverage moved a line by 0.14 to 0.37 eV, or 14 to 27% of the species' change to the vacuum level. A line also depends on its structure: bonds 0.02 Å shorter moved one molecule's Hf 4f by 0.22 eV.", "substrate": {"about": "Its own lines are of a hole on one atom near the clean slab's middle, which is only 4 Å under its outermost atoms, moved by their initial-state shifts to the mean of that element's atoms there.", "binding_energy_eV": {"Al 2p3/2": {"r²SCAN": 77.52, "HSE06": 77.42, "PBEsol": 77.28}, "O 1s": {"r²SCAN": 534.24, "HSE06": 534.16, "PBEsol": 534.34}}, "standard_deviation_of_those_atoms'_levels_in_r²SCAN_eV": {"Al": 0.13, "O": 0.04}, "electronic_permittivity_in_the_slab's_middle_in_r²SCAN": 3.2, "change_of_the_vacuum_level_from_the_clean_face's_in_r²SCAN_eV": 1.05}, "lines": [{"line": "Fe 2p3/2", "atom": "Fe1", "which_is": "Fe in C4FeO4, bonded to 4 C, and to O of the surface", "atoms_like_it_with_itself": 1, "bond_lengths_ang": {"C": [1.75, 1.75, 1.79, 1.79], "surface O": [2.14]}, "height_over_the_clean_face's_outermost_heavy_atom_ang": 2.2, "doubt": "Its energy was slow to settle, probably as electrons drifted into a level that the hole pulls down. So every functional's value may include some or all of that transfer, and a measured line may be split, or lie higher. ", "binding_energy_eV": {"r²SCAN": 713.56, "HSE06": 713.62, "PBEsol": 713.48}, "shifts": [{"from": "free Fe(CO)5's Fe bonded to 5 C", "eV": {"r²SCAN": -2.64, "HSE06": -2.59, "PBEsol": -2.59}, "initial-state_part_in_r²SCAN_eV": -1.77, "final-state_part_in_r²SCAN_eV": -0.87}], "in_r²SCAN": {"bader_charge_without_and_with_the_hole_e": [0.81, 0.77], "species'_gain_of_bader_electrons_with_the_hole": 0.17, "correction_for_the_hole's_images_already_included_eV": 2.56}}, {"line": "O 1s", "atom": "O2", "which_is": "O in C4FeO4, bonded to C", "atoms_like_it_with_itself": 2, "bond_lengths_ang": {"C": [1.15]}, "height_over_the_clean_face's_outermost_heavy_atom_ang": 3.8, "doubt": "Its energy was slow to settle, probably as electrons drifted into a level that the hole pulls down. So every functional's value may include some or all of that transfer, and a measured line may be split, or lie higher. ", "binding_energy_eV": {"r²SCAN": 537.44, "HSE06": 537.42, "PBEsol": 537.49}, "shifts": [{"from": "the substrate's own line", "eV": {"r²SCAN": 3.2, "HSE06": 3.26, "PBEsol": 3.15}, "initial-state_part_in_r²SCAN_eV": 3.1, "final-state_part_in_r²SCAN_eV": 0.1}, {"from": "free Fe(CO)5's O bonded to C (the mean of 5 such atoms, at 540.09 eV in r²SCAN, which lie from 539.90 to 540.36)", "eV": {"r²SCAN": -2.65, "HSE06": -2.65, "PBEsol": -2.6}, "initial-state_part_in_r²SCAN_eV": -1.75, "final-state_part_in_r²SCAN_eV": -0.9}], "in_r²SCAN": {"bader_charge_without_and_with_the_hole_e": [-1.16, -0.68], "species'_gain_of_bader_electrons_with_the_hole": 0.15, "range_of_the_like_atoms'_initial-state_shifts_from_this_one_eV": [0.0, 0.07], "correction_for_the_hole's_images_already_included_eV": 2.6}}, {"line": "O 1s", "atom": "O3", "which_is": "O in C4FeO4, bonded to C", "atoms_like_it_with_itself": 2, "bond_lengths_ang": {"C": [1.15]}, "height_over_the_clean_face's_outermost_heavy_atom_ang": 2.7, "doubt": "Its energy was slow to settle, probably as electrons drifted into a level that the hole pulls down. So every functional's value may include some or all of that transfer, and a measured line may be split, or lie higher. ", "binding_energy_eV": {"r²SCAN": 537.96, "HSE06": 538.03, "PBEsol": 537.9}, "shifts": [{"from": "the substrate's own line", "eV": {"r²SCAN": 3.72, "HSE06": 3.88, "PBEsol": 3.56}, "initial-state_part_in_r²SCAN_eV": 3.65, "final-state_part_in_r²SCAN_eV": 0.07}, {"from": "free Fe(CO)5's O bonded to C (the mean of 5 such atoms, at 540.09 eV in r²SCAN, which lie from 539.90 to 540.36)", "eV": {"r²SCAN": -2.13, "HSE06": -2.03, "PBEsol": -2.19}, "initial-state_part_in_r²SCAN_eV": -1.2, "final-state_part_in_r²SCAN_eV": -0.93}], "in_r²SCAN": {"bader_charge_without_and_with_the_hole_e": [-1.15, -0.69], "species'_gain_of_bader_electrons_with_the_hole": 0.18, "range_of_the_like_atoms'_initial-state_shifts_from_this_one_eV": [0.0, 0.06], "correction_for_the_hole's_images_already_included_eV": 2.54}}, {"line": "C 1s", "atom": "C4", "which_is": "C in C4FeO4, bonded to O and Fe", "atoms_like_it_with_itself": 2, "bond_lengths_ang": {"O": [1.15], "Fe": [1.75]}, "height_over_the_clean_face's_outermost_heavy_atom_ang": 3.1, "doubt": "Its energy was slow to settle, probably as electrons drifted into a level that the hole pulls down. So every functional's value may include some or all of that transfer, and a measured line may be split, or lie higher. ", "binding_energy_eV": {"r²SCAN": 291.3, "HSE06": 291.61, "PBEsol": 291.36}, "shifts": [{"from": "free Fe(CO)5's C bonded to O and Fe (the mean of 5 such atoms, at 293.97 eV in r²SCAN, which lie from 293.77 to 294.26)", "eV": {"r²SCAN": -2.67, "HSE06": -2.67, "PBEsol": -2.61}, "initial-state_part_in_r²SCAN_eV": -1.67, "final-state_part_in_r²SCAN_eV": -1.0}], "in_r²SCAN": {"bader_charge_without_and_with_the_hole_e": [0.88, 0.29], "species'_gain_of_bader_electrons_with_the_hole": 0.17, "correction_for_the_hole's_images_already_included_eV": 2.57}}, {"line": "C 1s", "atom": "C5", "which_is": "C in C4FeO4, bonded to O and Fe", "atoms_like_it_with_itself": 2, "bond_lengths_ang": {"O": [1.15], "Fe": [1.79]}, "height_over_the_clean_face's_outermost_heavy_atom_ang": 2.4, "doubt": "Its energy was slow to settle, probably as electrons drifted into a level that the hole pulls down. So every functional's value may include some or all of that transfer, and a measured line may be split, or lie higher. ", "binding_energy_eV": {"r²SCAN": 291.79, "HSE06": 292.23, "PBEsol": 291.76}, "shifts": [{"from": "free Fe(CO)5's C bonded to O and Fe (the mean of 5 such atoms, at 293.97 eV in r²SCAN, which lie from 293.77 to 294.26)", "eV": {"r²SCAN": -2.18, "HSE06": -2.05, "PBEsol": -2.2}, "initial-state_part_in_r²SCAN_eV": -1.25, "final-state_part_in_r²SCAN_eV": -0.93}], "in_r²SCAN": {"bader_charge_without_and_with_the_hole_e": [0.98, 0.4], "species'_gain_of_bader_electrons_with_the_hole": 0.19, "correction_for_the_hole's_images_already_included_eV": 2.54}}, {"line": "O 1s", "atom": "O6", "which_is": "surface O bonded to H and 2 Al, and to Fe of the species", "atoms_like_it_with_itself": 1, "bond_lengths_ang": {"H": [0.98], "Al": [1.87, 2.06], "species Fe": [2.14]}, "hydrogen_bonds": ["donated to O, 2.07 Å from the H", "donated to O, 2.08 Å from the H"], "height_over_the_clean_face's_outermost_heavy_atom_ang": 0.1, "doubt": "Its energy was slow to settle, probably as electrons drifted into a level that the hole pulls down. So every functional's value may include some or all of that transfer, and a measured line may be split, or lie higher. ", "binding_energy_eV": {"r²SCAN": 535.89, "HSE06": 535.77, "PBEsol": 535.93}, "shifts": [{"from": "the substrate's own line", "eV": {"r²SCAN": 1.65, "HSE06": 1.61, "PBEsol": 1.59}, "initial-state_part_in_r²SCAN_eV": 1.43, "final-state_part_in_r²SCAN_eV": 0.22}], "in_r²SCAN": {"bader_charge_without_and_with_the_hole_e": [-1.45, -0.92], "correction_for_the_hole's_images_already_included_eV": 2.28}}], "agreement_of_the_functionals": {"shifts_whose_sign_they_agree_on": 8, "shifts_whose_sign_they_disagree_on": 0, "their_mean_span": "0.12 eV, or 5% of the shifts' mean size"}, "clean_face's_top_atoms'_binding_energies_in_r²SCAN_eV": ["O bonded to H and 2 Al, 0.0 Å deep: 535.89", "O bonded to 4 Al, 2.2 Å deep: 534.48"], "structure": {"about": "In Å, with z along the outward normal. The atoms with lines are numbered, and the rest of the species and the slab's nearest atoms follow.", "cell_ang": [[12.576, 0.0, 0.0], [-6.288, 10.891, 0.0], [0.0, 0.0, 21.0]], "atoms": ["Fe1 0.00 0.00 0.00", "O2 -1.74 1.74 1.54", "O3 -2.06 -2.04 0.44", "C4 -1.08 1.08 0.85", "C5 -1.27 -1.25 0.17", "O6 0.09 0.08 -2.14", "C 1.08 -1.14 0.79", "O 1.74 -1.84 1.42", "C 1.27 1.23 0.24", "O 2.06 2.01 0.54", "H 0.84 0.70 -2.24", "Al 0.45 -1.46 -3.14", "Al -1.37 0.63 -3.48", "H -1.26 1.86 -1.39", "H -2.45 0.09 -1.41", "H 1.24 3.09 -1.40", "H 2.15 -1.71 -1.39", "H -0.23 -2.92 -1.46", "O -1.58 2.10 -2.27", "O -2.52 -0.32 -2.28", "O -0.93 -0.97 -4.36", "O 1.56 -0.48 -4.37", "H -2.81 -2.41 -2.18", "O -0.67 -2.58 -2.24", "O 1.99 -1.92 -2.31", "H 3.29 0.25 -1.42", "O -0.16 1.76 -4.38", "O 2.90 0.54 -2.25", "O 1.08 2.76 -2.29", "O -3.56 -3.03 -2.24", "H -1.46 -4.76 -1.38", "Al -0.46 3.24 -3.14", "H -4.81 -1.28 -1.41", "O 3.63 3.20 -2.24"]}, "run_times": ["the ground state of a slab in VASP, in PBEsol and then r²SCAN and then HSE06, with its answer to a field (163 atoms): 3,865 s on 16 vCPUs (AMD EPYC).", "a core hole of a slab in VASP, in PBEsol and then r²SCAN and then HSE06, 6 runs (163 atoms): 1,923 to 3,609 s each on 16 vCPUs (AMD EPYC, Intel Xeon)."]}